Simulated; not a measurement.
{"formula": "BaSnS2", "space_group": "P2_1/c", "property": "phonon spectrum", "method": {"name": "harmonic phonons by finite displacements in r²SCAN+rVV10", "program": "The DFT code for the forces and phonopy 4.13 for the interpolation, with our own scripts for the force constants and sums", "known_error": "In our tests of r²SCAN on insulators without moments, the highest optical frequency at Γ, without any longitudinal shift, was typically 1.3% from the measured one (91 crystals) and the entropy at 298 K 1.2% (62), with nine in ten within about 6 and 4%, but one soft polar mode was 30% too low."}, "notes": ["The force constants are from frozen waves at 8 distinct wavevectors, on a superlattice that is at least 12 Å across.", "The LO–TO splitting is from Born charges and ε∞ found by perturbation theory with r²SCAN.", "The optical frequencies at Γ are without the shift of the longitudinal modes.", "The sums over the modes are given whether or not the crystal survives to each temperature, and leave out anharmonicity and thermal expansion.", "An instability between the calculated wavevectors could be missed, as could a weak one to a uniform strain.", "The Debye temperature is that of a Debye spectrum with the same mean frequency, and can lie far from the usual one, which rests on the sound waves.", "The dispersion's lines are in the reciprocal axes of the conventional cell, and run from Γ up to the wave that doubles the primitive cell. A point with * is interpolated, which is least sure for the lowest branches, and can make a real mode imaginary. At ζ = 0 the longitudinal modes have their shift for that direction.", "Wavevectors q are in the reciprocal axes of the conventional cell.", "The values leave out spin–orbit coupling.", "The remaining notes are on the crystal's structure and ground state.", "The gap in r²SCAN+rVV10 is typically 20 to 30% too narrow, by our tests."], "structure": {"cell": {"a": 6.102, "b": 12.155, "c": 6.262, "beta": 97.26}, "sites": [["Ba", "4e", 0.063, 0.1188, 0.2594], ["Sn", "4e", 0.4527, 0.6317, 0.6979], ["S", "4e", 0.1311, 0.125, 0.7669], ["S", "4e", 0.4221, 0.6605, 0.1061]], "relaxed_in": "r²SCAN+rVV10", "starting_structure": "a measured one from the Crystallography Open Database"}, "values": {"has_imaginary_modes": false, "highest_frequency_cm-1": 309, "optical_frequencies_at_gamma_cm-1": [23, 30, 32, 38, 51, 57, 58, 65, 70, 71, 77, 77, 78, 79, 85, 89, 100, 103, 104, 110, 111, 174, 175, 179, 180, 191, 192, 194, 198, 200, 202, 208, 209, 213, 218, 226, 232, 233, 236, 237, 258, 266, 268, 272, 291], "highest_longitudinal_frequency_at_gamma_cm-1": 309, "frequencies_at_zone_boundary_cm-1": {"q = (0, 1/2, 0)": [18, 18, 25, 25, 30, 30, 45, 45, 63, 63, 68, 68, 72, 72, 74, 74, 85, 85, 94, 94, 106, 106, 107, 107, 176, 176, 178, 178, 192, 192, 198, 198, 205, 205, 211, 211, 216, 216, 228, 228, 237, 237, 261, 261, 266, 266, 290, 290], "q = (0, 0, 1/2)": [32, 32, 39, 39, 45, 45, 59, 59, 68, 68, 73, 73, 78, 78, 79, 79, 89, 89, 97, 97, 107, 107, 124, 124, 177, 177, 182, 182, 195, 195, 196, 196, 215, 215, 221, 221, 224, 224, 233, 233, 247, 247, 251, 251, 278, 278, 282, 282], "q = (1/2, 0, 0)": [36, 37, 41, 42, 44, 58, 61, 61, 66, 68, 70, 76, 77, 80, 84, 85, 85, 92, 94, 102, 106, 110, 113, 120, 163, 168, 169, 173, 193, 194, 194, 198, 199, 199, 208, 210, 220, 226, 230, 238, 239, 240, 241, 249, 298, 300, 302, 304], "q = (0, 1/2, 1/2)": [36, 36, 40, 40, 51, 51, 55, 55, 68, 68, 72, 72, 76, 76, 77, 77, 92, 92, 93, 93, 113, 113, 118, 118, 180, 180, 180, 180, 195, 195, 196, 196, 219, 219, 220, 220, 224, 224, 231, 231, 248, 248, 251, 251, 278, 278, 282, 282], "q = (1/2, 1/2, 0)": [37, 37, 43, 43, 53, 53, 58, 58, 66, 66, 74, 74, 77, 77, 85, 85, 92, 92, 100, 100, 104, 104, 115, 115, 166, 166, 170, 170, 193, 193, 196, 196, 199, 199, 211, 211, 224, 224, 236, 236, 239, 239, 244, 244, 300, 300, 301, 301], "q = (1/2, 1/2, 1/2)": [42, 42, 49, 49, 61, 61, 61, 61, 68, 68, 74, 74, 79, 79, 80, 80, 106, 106, 107, 107, 118, 118, 121, 121, 170, 170, 171, 171, 194, 194, 196, 196, 215, 215, 217, 217, 235, 235, 235, 235, 246, 246, 252, 252, 297, 297, 300, 300], "q = (1/2, 0, 1/2)": [45, 45, 47, 47, 60, 60, 64, 64, 67, 67, 75, 75, 78, 78, 81, 81, 104, 104, 109, 109, 111, 111, 128, 128, 170, 170, 171, 171, 195, 195, 196, 196, 209, 209, 221, 221, 232, 232, 238, 238, 246, 246, 252, 252, 297, 297, 300, 300]}, "dispersion_cm-1": {"(ζ, 0, 0)": {"ζ = 0": [0, 0, 0, 23, 30, 32, 38, 51, 57, 58, 65, 70, 71, 77, 77, 79, 79, 85, 96, 100, 103, 104, 110, 114, 174, 175, 179, 184, 191, 192, 194, 198, 200, 203, 209, 213, 213, 227, 227, 233, 236, 237, 240, 258, 268, 272, 291, 308], "ζ = 1/4*": [22, 23, 38, 39, 40, 50, 53, 57, 62, 65, 65, 70, 71, 76, 77, 79, 86, 88, 94, 102, 105, 107, 110, 116, 169, 171, 175, 176, 191, 193, 193, 198, 199, 204, 206, 210, 220, 227, 231, 235, 238, 238, 239, 254, 282, 285, 296, 308], "ζ = 1/2": [36, 37, 41, 42, 44, 58, 61, 61, 66, 68, 70, 76, 77, 80, 84, 85, 85, 92, 94, 102, 106, 110, 113, 120, 163, 168, 169, 173, 193, 194, 194, 198, 199, 199, 208, 210, 220, 226, 230, 238, 239, 240, 241, 249, 298, 300, 302, 304]}, "(0, ζ, 0)": {"ζ = 0": [0, 0, 0, 28, 30, 32, 38, 51, 57, 58, 65, 70, 72, 77, 77, 78, 79, 89, 89, 100, 104, 104, 110, 111, 175, 175, 179, 180, 191, 192, 198, 198, 200, 208, 209, 213, 215, 218, 227, 232, 236, 237, 258, 263, 266, 268, 289, 291], "ζ = 1/4*": [10, 13, 19, 28, 30, 33, 35, 50, 59, 62, 64, 70, 71, 74, 76, 77, 81, 88, 90, 100, 101, 105, 109, 110, 175, 176, 178, 180, 192, 192, 198, 198, 201, 207, 210, 213, 215, 217, 227, 231, 236, 237, 259, 262, 266, 267, 290, 291], "ζ = 1/2": [18, 18, 25, 25, 30, 30, 45, 45, 63, 63, 68, 68, 72, 72, 74, 74, 85, 85, 94, 94, 106, 106, 107, 107, 176, 176, 178, 178, 192, 192, 198, 198, 205, 205, 211, 211, 216, 216, 228, 228, 237, 237, 261, 261, 266, 266, 290, 290]}, "(0, 0, ζ)": {"ζ = 0": [0, 0, 0, 23, 30, 32, 38, 51, 57, 58, 66, 70, 71, 77, 77, 79, 81, 85, 89, 100, 103, 104, 110, 112, 174, 175, 179, 181, 192, 194, 198, 200, 202, 203, 209, 213, 217, 225, 227, 233, 236, 237, 258, 266, 268, 272, 284, 291], "ζ = 1/4*": [21, 22, 31, 36, 36, 43, 51, 53, 59, 69, 69, 71, 77, 79, 80, 86, 86, 87, 90, 94, 100, 108, 115, 116, 175, 176, 181, 181, 194, 194, 196, 196, 208, 212, 215, 217, 219, 225, 230, 236, 239, 240, 254, 262, 270, 275, 283, 288], "ζ = 1/2": [32, 32, 39, 39, 45, 45, 59, 59, 68, 68, 73, 73, 78, 78, 79, 79, 89, 89, 97, 97, 107, 107, 124, 124, 177, 177, 182, 182, 195, 195, 196, 196, 215, 215, 221, 221, 224, 224, 233, 233, 247, 247, 251, 251, 278, 278, 282, 282]}}, "density_of_states": {"bin_width_cm-1": 20, "percent_of_modes": [0, 5, 9, 15, 10, 10, 1, 0, 8, 9, 8, 10, 7, 2, 6, 1]}, "mean_frequency_cm-1": 149, "mean_frequency_by_element_cm-1": {"Ba": 84, "Sn": 105, "S": 204}, "debye_temperature_of_the_mean_frequency_K": 286, "widest_gap_cm-1": 35, "branch_groups": [{"branches": 24, "range_cm-1": [0, 128], "kinetic_energy_percent": {"Ba": 47, "Sn": 40, "S": 13}}, {"branches": 4, "range_cm-1": [163, 184], "kinetic_energy_percent": {"S": 89}}, {"branches": 20, "range_cm-1": [191, 309], "kinetic_energy_percent": {"S": 87, "Sn": 11}}], "zero_point_energy_meV_per_atom": 27.8, "vibrational_free_energy_meV_per_atom": {"50 K": 27, "100 K": 21, "200 K": -3, "298 K": -38, "600 K": -188, "1000 K": -446}, "vibrational_entropy_J_per_K_mol_atoms": {"50 K": 6.4, "100 K": 15.6, "200 K": 29.4, "298 K": 38.5, "600 K": 55.5, "1000 K": 68.1}, "isochoric_heat_capacity_J_per_K_mol_atoms": {"50 K": 9.6, "100 K": 16.9, "200 K": 22.2, "298 K": 23.6, "600 K": 24.6, "1000 K": 24.8}, "isochoric_specific_heat_at_298_K_J_per_g_K": 0.295, "mean_on_site_force_constant_N_per_m": {"Ba": 70, "Sn": 112, "S": 86}, "rms_displacement_along_one_axis_at_298_K_Å": {"Ba": 0.12, "Sn": 0.127, "S": 0.124}, "rms_displacement_along_one_axis_at_0_K_Å": {"Ba": 0.042, "Sn": 0.044, "S": 0.057}, "rms_displacement_by_axis_at_298_K_Å": {"Ba": {"a": 0.134, "b": 0.117, "c": 0.106}, "Sn": {"a": 0.113, "b": 0.136, "c": 0.13}, "S": {"a": 0.118, "b": 0.132, "c": 0.12}}}, "measured": ["Measured: Debye temperature 198 K (monoclinic, powder, calorimetric, heat capacity)."], "ground_state": {"method": "r²SCAN+rVV10", "program": "dft", "energy_above_hull_meV_per_atom": 0, "magnetic_order": "none"}, "notes_on_the_results": {"notes": ["The zone's boundary is listed only where a wave doubles the cell. The softest mode there has 41% of its kinetic energy on Ba, 39% on Sn and 20% on S."]}, "run_times": {"this_property": ["r²SCAN+rVV10 single point, 109 runs: from 12 s (16 atoms, 64 k-points) to 45 s (32 atoms, 32 k-points) on 16 vCPUs (AMD EPYC), summing to 51 min.", "r²SCAN DFPT permittivity and Born charges with their ground state (16 atoms, 40 k-points, further k-points of its own for the field's response): 41 s on 16 vCPUs (AMD EPYC).", "phonopy, phonon spectrum and thermal properties from given force constants (16 atoms): 6 s on 4 vCPUs (Intel Xeon).", "phonopy, phonon density of states from given force constants (16 atoms): 3 s on 4 vCPUs (Intel Xeon).", "phonopy, phonon dispersion from given force constants (16 atoms): 2 s on 4 vCPUs (Intel Xeon).", "Together these used 14 vCPU-hours."]}}